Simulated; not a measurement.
{"formula": "Ca2HfSnO6", "space_group": "P2_1/c", "property": "lattice thermal conductivity", "of": {"temperature_K": 600}, "method": {"name": "the phonons' Boltzmann equation with three-phonon, four-phonon and isotope scattering, and wave-like tunnelling between branches, on forces from r²SCAN", "program": "The DFT code, phono3py 4.13 and FourPhonon 1.3, with our own scripts for the force constants", "known_error": "In our test of r²SCAN near 300 K on 7 crystals with such strongly damped phonons, it was typically a factor of 1.4 from the measured value, and mostly too low."}, "notes": ["The crystal is taken as perfectly ordered, and any mixing of its elements on one kind of site, as in a solid solution, would usually lower the conductivity, and greatly if their masses differ widely.", "The conductivity is a mean over directions, for the perfect lattice as it is at 0 K, whether or not that survives to this temperature.", "The force constants were fitted to the forces in 70 randomly displaced supercells, with Born charges found by perturbation theory with r²SCAN.", "The strongest bonds set the cubic forces' share, which says little of a loosely held atom.", "The carriers' medians are weighted by the heat that each mode carries, and that of the free path needn't be the product of the other two. These medians follow whichever modes still carry the heat, so more scattering can raise them.", "Branches are counted from the lowest at each wavevector.", "The phonons' mesh has 315 wavevectors, and a listed mode's share of the heat is that of all its equivalent wavevectors together. The modes nearest Γ also stand for the longer waves that the mesh misses, so their shares, and those of the lowest frequencies, depend on the mesh.", "Tunnelling between branches is in the conductivity, and is left out of the shares of the heat and of the medians.", "An element's sites are numbered in the order in which the structure lists them.", "Wavevectors q are in the reciprocal axes of the conventional cell.", "The values leave out spin–orbit coupling.", "The remaining notes are on the crystal's structure and ground state.", "The gap in r²SCAN is typically 20 to 30% too narrow, by our tests."], "caution": "Some of these results are doubtful; see the notes after them.", "values": {"conductivity_W_per_m_K": 3.1, "conductivity_by_axis_W_per_m_K": {"a": 3.1, "b": 3.0, "c": 3.1}, "principal_conductivities_W_per_m_K": [3.0, 3.0, 3.3], "isotopically_pure_conductivity_W_per_m_K": 3.1, "conductivity_in_100_nm_grains_W_per_m_K": 2.6, "conductivity_by_axis_within_one_100_nm_grain_W_per_m_K": {"a": 2.6, "b": 2.5, "c": 2.6}, "frequency_below_which_heat_is_carried_in_100_nm_grains_cm-1": {"50%": 79, "90%": 298}, "percent_of_heat_by_the_lowest_three_branches_in_100_nm_grains": 66, "lattice_thermal_diffusivity_mm2_per_s": 1.0, "isochoric_heat_capacity_MJ_per_m3_K": 3.1, "heat_carriers": {"median_free_path_nm": 19, "median_speed_km_per_s": 3.3, "median_lifetime_ps": 4.5, "percent_of_heat_capacity_that_carries_half_the_heat": 0.46}, "frequency_below_which_heat_is_carried_cm-1": {"50%": 67, "90%": 258}, "percent_of_heat_by_frequency_cm-1": {"0 to 50": 28, "50 to 100": 46, "100 to 150": 9, "150 to 200": 4, "200 to 250": 3, "250 to 300": 3, "300 to 350": 2, "350 to 400": 1, "over 400": 5}, "percent_of_heat_by_branch": {"1": 27, "2": 22, "3": 24, "4": 3, "5": 3, "6": 1, "7 to 60": 20}, "modes_that_carry_the_most_heat": [{"branch": 3, "at": "q = (0, 1/7, 0)", "equivalent_wavevectors": 2, "frequency_cm-1": 58, "speed_km_per_s": 6.7, "lifetime_ps": 10, "percent_of_heat": 4.0}, {"branch": 3, "at": "q = (1/9, 0, 0)", "equivalent_wavevectors": 2, "frequency_cm-1": 53, "speed_km_per_s": 6.3, "lifetime_ps": 12, "percent_of_heat": 3.5}, {"branch": 3, "at": "q = (0, 0, 1/5)", "equivalent_wavevectors": 2, "frequency_cm-1": 58, "speed_km_per_s": 6.7, "lifetime_ps": 8.4, "percent_of_heat": 2.9}, {"branch": 3, "at": "q = (1/9, 0, −1/5)", "equivalent_wavevectors": 2, "frequency_cm-1": 49, "speed_km_per_s": 6.2, "lifetime_ps": 9.5, "percent_of_heat": 2.7}, {"branch": 3, "at": "q = (0, 1/7, 1/5)", "equivalent_wavevectors": 4, "frequency_cm-1": 80, "speed_km_per_s": 6.1, "lifetime_ps": 5.1, "percent_of_heat": 2.6}, {"branch": 3, "at": "q = (1/9, 1/7, 0)", "equivalent_wavevectors": 4, "frequency_cm-1": 79, "speed_km_per_s": 6.2, "lifetime_ps": 4.5, "percent_of_heat": 2.4}, {"branch": 1, "at": "q = (1/9, 0, −1/5)", "equivalent_wavevectors": 2, "frequency_cm-1": 30, "speed_km_per_s": 3.8, "lifetime_ps": 22, "percent_of_heat": 2.3}, {"branch": 1, "at": "q = (0, 0, 1/5)", "equivalent_wavevectors": 2, "frequency_cm-1": 29, "speed_km_per_s": 3.4, "lifetime_ps": 26, "percent_of_heat": 2.3}], "heat_capacity_weighted_anharmonic_linewidth_percent_of_frequency": 4.7, "cubic_forces_at_classical_thermal_displacements_percent_of_harmonic": 21, "four_phonon_percent_of_heat_carrying_phonons_scattering": 14, "tunnelling_percent_of_conductivity": 24}, "structure": {"cell": {"a": 5.535, "b": 5.707, "c": 9.663, "beta": 124.79}, "sites": [["Ca", "4e", 0.2644, 0.051, 0.751], ["Hf", "2a", 0, 0, 0], ["Sn", "2d", 0.5, 0, 0.5], ["O", "4e", 0.1489, 0.0371, 0.2511], ["O", "4e", 0.2548, 0.7017, 0.0545], ["O", "4e", 0.3551, 0.2023, 0.053]], "relaxed_in": "r²SCAN", "starting_structure": "a calculated one from the Alexandria database"}, "ground_state": {"method": "r²SCAN", "program": "dft", "energy_above_hull_meV_per_atom": 0, "magnetic_order": "none"}, "notes_on_the_results": {"notes": ["The direction of the lowest principal value lies along b.", "The conductivity would be 15% higher without four-phonon scattering, and unchanged in the relaxation-time approximation.", "Our own correction for the longest sound waves, which phono3py's mesh samples poorly, gives 14% of the conductivity.", "The grains' walls are taken to scatter every phonon. The conductivity in grains includes 0.74 W/(m K) of tunnelling, which was calculated again with the walls' scattering added to the modes' widths. The values by axis within one grain include tunnelling.", "Tunnelling isn't calculated again for the mean values without four-phonon scattering and with one isotope of each element, but is held at 0.74 W/(m K).", "By the fitted force constants, the lowest optical mode at Γ is 94 cm⁻¹, moving the atoms mostly along a, with 57% of its kinetic energy on Hf, 18% on O (11% on O3) and 16% on Sn; and the lowest mode of the waves that double the cell, at q = (0, 0, 1/2), is 68 cm⁻¹, moving the atoms mostly along a, with 46% of its kinetic energy on Hf, 22% on Sn, 19% on O and 13% on Ca. A mode can be low because its atoms are heavy, so these shares needn't show which atom is held most loosely.", "At 600 K its phonons are strongly damped. Heat then also shifts their frequencies, which is left out, and can change the value by a third or more.", "A separate calculation of its harmonic spectrum, by frozen waves, found no imaginary mode at its own wavevectors."]}, "run_times": {"this_property": ["Drawing of randomly displaced supercells: 2 s on 4 vCPUs (AMD EPYC).", "r²SCAN single point, 74 runs: from 9 s (60 atoms, 2×2×2 k-mesh) to 32 s (100 atoms, 2×2×2 k-mesh) on 16 vCPUs, summing to 18 min.", "r²SCAN DFPT permittivity and Born charges with their ground state (20 atoms, 36 k-points, further k-points of its own for the field's response): 25 s on 16 vCPUs (AMD EPYC).", "phono3py and FourPhonon, phonon Boltzmann transport with three-phonon scattering and randomly sampled four-phonon processes, after a fit of force constants to given forces (20 atoms, 315 three-phonon q-points): 11 min on 16 vCPUs (AMD EPYC).", "Together these used 7.9 vCPU-hours."]}}